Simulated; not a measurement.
{"formula": "Cr2IrB2", "space_group": "Pnnm", "property": "a calculation that gave no result", "of": {"calculation": "magnetocrystalline anisotropy", "settings": {"functional": "r2SCAN", "self-consistent": false}}, "method": {"name": "magnetocrystalline anisotropy, for the crystal as relaxed in r²SCAN", "program": "dft"}, "notes": ["The remaining notes are on the crystal's structure and ground state.", "r²SCAN puts the magnetic metals Cr, Fe and Co too low in energy beside many of their compounds, so one that has been made can seem unstable, most of all where that element is among its competing phases.", "r²SCAN can give a metal moments that are too large, or that the real one lacks, and can choose the wrong order."], "structure": {"cell": {"a": 6.988, "b": 9.013, "c": 3.236}, "sites": [["Cr", "4g", 0.0759, 0.1308, 0], ["Cr", "4g", 0.3104, 0.87, 0], ["Ir", "4g", 0.1257, 0.6096, 0], ["B", "4g", 0.3797, 0.2618, 0], ["B", "4g", 0.3824, 0.4586, 0]], "relaxed_in": "r²SCAN", "starting_structure": "a calculated one from the Materials Project"}, "ground_state": {"method": "r²SCAN", "program": "dft", "energy_above_hull_meV_per_atom": 20, "magnetic_order": "antiferromagnetic"}, "notes_on_the_results": {"notes": ["The anisotropy is not settled, since the spins' response to spin–orbit coupling comes out unstable. An unstable response may be the method's fault, or the calculated collinear order may be no minimum.", "The remaining notes are on the crystal's structure and ground state.", "Another structure of this formula, one from the Materials Project in space group Cmcm, lies 18 meV per atom below the crystal."]}, "run_times": {"this_calculation": ["r²SCAN single point with force-theorem magnetic anisotropy, stopped by an error, 3 runs (20 atoms, 200 k-points, spin-polarised): 1.7 to 2.6 min each on 16 vCPUs (AMD EPYC), summing to 6.2 min."]}}